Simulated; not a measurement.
{"series": "Ions by the loss of F from TiFₙ(NH3), in the gas", "what_changes": "the number of F ligands, n", "about": "These values are gathered from the members' own records, and the series may have further members that aren't given here. A pair of members is compared in the methods that have both. The methods disagree on it if two put it in opposite orders, each by more than any stated margin, and it's otherwise too close to tell if one is within that margin. Signs are counted likewise. A percentage is null where the mean size is within the margin. Agreement between methods doesn't show that they're right.", "quantities": [{"quantity": "the threshold at 0 K of dissociative attachment, with the electron on what is lost, in eV"}, {"quantity": "the threshold at 0 K of dissociative ionisation, in eV", "methods_and_checks": ["A threshold is the least energy that an electron has to bring for the parts at rest, with no barrier or resonance calculated, and a negative one means that the step gives out energy. Single points in PySCF, in a triple-zeta basis with diffuse functions (quadruple zeta for CCSD(T)), on ωB97X-D3(BJ) structures, with a shared spin–orbit shift and, unless the value is vertical, zero-point energy. A member may never have been made. Each ion has the lowest form that any start reached. Other isomers weren't searched for, and may lie lower. The check that follows covers only the members that are marked as within it. On 16 measured thresholds of dissociative ionisation (of halomethanes, three hydrides and three carbonyls), ωB97M-V is off by a mean of 0.25 eV (2.1%), which passes the limit of 3% that was set beforehand, as do its trends."], "members": [{"member": "e⁻ + TiF(NH3) → Ti(NH3)⁺ + F + 2 e⁻", "note": "The methods disagree on the spin of TiF(NH3): the doublet is lower in ωB97M-V, by up to 0.09 eV. The relaxed TiF(NH3) is taken as the quartet in every method.", "ωB97M-V": 11.26, "PBE0-D3(BJ)": 11.33, "r²SCAN-D4": 11.54, "B2GP-PLYP-D3(BJ)": 11.34, "CCSD(T)": 11.47}, {"member": "e⁻ + TiF2(NH3) → TiF(NH3)⁺ + F + 2 e⁻", "ωB97M-V": 12.34, "PBE0-D3(BJ)": 12.35, "r²SCAN-D4": 12.6, "B2GP-PLYP-D3(BJ)": 12.42, "CCSD(T)": 12.59}, {"member": "e⁻ + TiF3(NH3) → TiF2(NH3)⁺ + F + 2 e⁻", "ωB97M-V": 12.54, "PBE0-D3(BJ)": 12.42, "r²SCAN-D4": 12.52, "B2GP-PLYP-D3(BJ)": 12.57, "CCSD(T)": 12.69}, {"member": "e⁻ + TiF4(NH3) → TiF3(NH3)⁺ + F + 2 e⁻", "ωB97M-V": 12.61, "PBE0-D3(BJ)": 12.48, "r²SCAN-D4": 12.65, "B2GP-PLYP-D3(BJ)": 12.6, "CCSD(T)": 12.7}], "agreement": {"margin": 0.05, "all methods": {"on_each_member's_sign": {"agree": 4, "disagree": 0}, "on_each_pair's_order": {"agree": 3, "disagree": 1, "too_close_to_tell": 2}}, "PBE0-D3(BJ) against ωB97M-V": {"on_each_member's_sign": {"agree": 4, "disagree": 0}, "on_each_pair's_order": {"disagree": 0}, "mean_difference": -0.0425, "mean_absolute_difference_as_percent_of_the_mean_size": 0.7, "mean_absolute_difference_in_changes_between_members_as_percent_of_their_mean_size": 17.2}, "r²SCAN-D4 against ωB97M-V": {"on_each_member's_sign": {"agree": 4, "disagree": 0}, "on_each_pair's_order": {"agree": 4, "disagree": 1, "too_close_to_tell": 1}, "mean_difference": 0.14, "mean_absolute_difference_as_percent_of_the_mean_size": 1.2, "mean_absolute_difference_in_changes_between_members_as_percent_of_their_mean_size": 26.4}, "B2GP-PLYP-D3(BJ) against ωB97M-V": {"on_each_member's_sign": {"agree": 4, "disagree": 0}, "on_each_pair's_order": {"agree": 5, "disagree": 0, "too_close_to_tell": 1}, "mean_difference": 0.045, "mean_absolute_difference_as_percent_of_the_mean_size": 0.4, "mean_absolute_difference_in_changes_between_members_as_percent_of_their_mean_size": 7.5}, "CCSD(T) against ωB97M-V": {"on_each_member's_sign": {"agree": 4, "disagree": 0}, "on_each_pair's_order": {"agree": 5, "disagree": 0, "too_close_to_tell": 1}, "mean_difference": 0.175, "mean_absolute_difference_as_percent_of_the_mean_size": 1.4, "mean_absolute_difference_in_changes_between_members_as_percent_of_their_mean_size": 12.7}}}, {"quantity": "the threshold at 0 K of dissociative attachment, with the electron on what remains, in eV"}]}